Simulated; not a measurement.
{"material": "Pm-3m LaPd₃(110) on Pmn2₁ TaIrTe₄(001)", "family": "joints between two conductors", "design": {"substrate": "TaIrTe4", "film": "LaPd3", "fit": 1}, "method": "One abrupt interface between two stoichiometric slabs in vacuum, at 0 K, with the film strained to the substrate. Indices are on the axes of each space group's standard setting. Each crystal was relaxed beforehand in r²SCAN+rVV10 in VASP. The learned potential PET-MAD ranked its faces and endings, and with D3 chose the arrangement, and but for magnetic metals and some other magnets set the film's thinning and inner displacements and each slab's far face, which DFT holds as they are. r²SCAN+rVV10 in our DFT code (PAW, 480 eV, dipole correction) relaxed up to 6 Å on each side of the interface, and the same atoms of each slab alone, for up to three pairs of endings. The values are those of the pair with the highest work of separation less the cost of its two cuts, which is the potential's less what the bare slabs gain in DFT.", "check_against_measurements": {"summary": "The works were compared with published values for 30 pairs. The 6 pairs of solid elements, whose values rest on estimated surface energies, were 0.27 J/m² off (root mean square), but the 24 of a metal on a carbide, nitride or boride, mostly measured as liquid drops and then raised by 28% (the median by which the solid metals' calculated surface energies exceed their liquids' measured surface tensions), were 1.3 J/m² too high on average, and their differences hardly beat predicting none (1.15 against 1.26 J/m²). The work functions of 41 faces, nearly all of elements, were 0.31 eV off, and 0.11 eV too low on average. Works between other compounds, and the distance, are unchecked. About a fifth of the library was added after this comparison: most of its magnets, ordered alloys and semimetals, every crystal of over 24 atoms, and those with Pr, Nd or a noble gas.", "properties": {"work of separation": {"bar": "missed, with an error in a change of 1.18 J/m², against a bar of 0.45 and 1.44 for predicting no change", "least_change_taken_as_resolved": "1.45 J/m²"}, "contact potential": {"bar": "missed, with an error in a change of 0.41 eV, against a bar of 0.30 and 0.82 for predicting no change", "least_change_taken_as_resolved": "0.45 eV"}}}, "warnings": ["Nothing tests how far the two crystals would react in time, or whether this interface could be grown. Other faces, endings or oxygen contents can give very different values."], "caution": "Some of these results are doubtful; see the notes after them.", "substrate": {"formula": "TaIrTe4", "space_group": "Pmn2_1", "lattice_lengths_A": [3.817, 12.539, 13.399], "face": "(001)", "cells_in_the_ending": 1, "outer_planes_before_relaxing": "Te₂, Te₂ at 0.6 Å, Ta₂Ir₂ at 2.0 Å", "on_the_relaxed_bare_face": "each element's outermost atom lies at a depth of 0.0 Å for Te, 1.9 Å for Ta and 1.9 Å for Ir", "bare_work_function_eV": 4.55}, "film": {"formula": "LaPd3", "space_group": "Pm-3m", "lattice_lengths_A": [4.184, 4.184, 4.184], "face": "(110)", "cells_in_the_ending": 1, "outer_planes_before_relaxing": "Pd₂, LaPd at 1.5 Å, Pd₂ at 3.0 Å", "on_the_relaxed_bare_face": "each element's outermost atom lies at a depth of 0.0 Å for Pd and 1.1 Å for La", "note": "The lattice lengths are the unstrained crystal's, and the bare levels the strained film's.", "bare_work_function_eV": 4.27}, "fit": "6 cells of LaPd₃(110) on 3 of TaIrTe₄(001), with [1-10] along [100], in 143.6 Å² and 168 atoms; the film is strained by −0.1% and −3.2% in the plane and +1.9% along its normal", "values": {"work_of_separation_J_per_m2": 1.46, "shortest_distance_across_A": 2.52, "contact_potential_eV": -0.29}, "standard_errors": {}, "definitions": {"work_of_separation_J_per_m2": "The energy to part the interface into two relaxed slabs, with the film still strained.", "shortest_distance_across_A": "The shortest distance between an atom of the substrate and one of the film.", "contact_potential_eV": "The film's work function less the substrate's, on the bare faces that join."}, "search": ["the learned potential PET-MAD, with D3's dispersion, relaxed 30 placings of 3 pairs of endings, and has a work of separation of 1.63 J/m² for this one", "TaIrTe₄ ends, before relaxing and in one cell of its face, in Te₂, Te₂ at 0.6 Å, Ta₂Ir₂ at 2.0 Å", "LaPd₃ ends, before relaxing and in one cell of its face, in Pd₂, LaPd at 1.5 Å, Pd₂ at 3.0 Å"], "other_endings": ["in the same DFT with LaPd₃ ending in Pd, LaPd at 1.5 Å, Pd₂ at 3.0 Å (the cut goes through a plane of Pd₂, and leaves it partly filled, with Pd), which ranks 0.11 J/m² behind: contact potential −1.08 eV and work of separation 1.30 J/m², with a bare work function of 3.48 eV for LaPd₃ and Pd–Te nearest across (its joined cell's furthest atom, of Pd, moved 1.78 Å; less sure, for a rearranged joined cell)", "in the same DFT with LaPd₃ ending in LaPd, Pd₂ at 1.5 Å, LaPd at 3.0 Å, which ranks 0.50 J/m² behind: contact potential −1.93 eV and work of separation 0.96 J/m², with a bare work function of 2.62 eV for LaPd₃ and Pd–Te nearest across (its joined cell's furthest atom, of Te, moved 0.35 Å)"], "bonding": "shortest distance across 2.52 Å (Pd–Te, the film's atom first); contacts within 1.17 times their covalent radii and 0.7 Å of both atoms' shortest: Pd–Te 11.8 per nm² at 2.52–3.22 Å, La–Te 1.4 per nm² at 3.36–3.91 Å", "structure": {"cell_A": [[11.451, 0.0, 0.0], [0.0, 12.539, 0.0], [0.0, 0.0, 36.0]], "symbols": "Te Te Te Te Ta Ir Ir Ta Te Te Te Te Te Te Te Te Ta Ir Ir Ta Te Te Te Te Te Te Te Te Ta Ir Ir Ta Te Te Te Te Te Te Te Te Ta Ir Ir Ta Te Te Te Te Te Te Te Te Ta Ir Ir Ta Te Te Te Te Te Te Te Te Ta Ir Ir Ta Te Te Te Te La Pd Pd Pd La Pd Pd Pd La Pd Pd Pd La Pd Pd Pd La Pd Pd Pd La Pd Pd Pd La Pd Pd Pd La Pd Pd Pd La Pd Pd Pd La Pd Pd Pd La Pd Pd Pd La Pd Pd Pd La Pd Pd Pd La Pd Pd Pd La Pd Pd Pd La Pd Pd Pd La Pd Pd Pd La Pd Pd Pd La Pd Pd Pd La Pd Pd Pd La Pd Pd Pd La Pd Pd Pd La Pd Pd Pd La Pd Pd Pd", "substrate_atoms": 72, "positions_from_the_learned_potential_A": [[1.91, 2.23, 6.52], [1.91, 8.67, 6.53], [0.0, 5.41, 6.98], [0.0, 11.71, 7.1], [0.0, 2.85, 8.4], [11.45, 9.34, 8.35], [1.91, 0.41, 8.5], [1.91, 6.89, 8.5], [1.91, 10.57, 9.72], [1.91, 4.33, 9.91], [0.0, 1.04, 10.33], [0.0, 7.54, 10.38], [0.0, 10.24, 13.16], [0.01, 3.79, 13.19], [1.92, 7.06, 13.65], [1.93, 0.82, 13.77], [1.96, 9.6, 15.02], [1.91, 3.22, 15.03], [0.01, 12.09, 15.11], [11.45, 5.59, 15.14], [0.01, 1.96, 16.44], [11.45, 8.11, 16.59], [1.9, 11.44, 16.89], [1.89, 5.04, 17.09], [5.73, 2.23, 6.52], [5.72, 8.67, 6.53], [3.82, 5.41, 6.98], [3.82, 11.71, 7.1], [3.82, 2.85, 8.4], [3.82, 9.34, 8.35], [5.73, 0.41, 8.5], [5.73, 6.89, 8.5], [5.72, 10.57, 9.72], [5.73, 4.33, 9.91], [3.82, 1.04, 10.33], [3.82, 7.54, 10.38], [3.83, 10.32, 13.13], [3.82, 3.81, 13.19], [5.73, 7.05, 13.67], [5.73, 0.82, 13.77], [5.73, 9.63, 15.02], [5.73, 3.21, 15.03], [3.83, 12.11, 15.15], [3.8, 5.58, 15.17], [3.83, 1.99, 16.45], [3.85, 8.12, 16.55], [5.73, 11.41, 16.99], [5.73, 4.96, 17.09], [9.54, 2.23, 6.52], [9.54, 8.67, 6.53], [7.64, 5.41, 6.98], [7.63, 11.71, 7.1], [7.64, 2.85, 8.4], [7.63, 9.34, 8.35], [9.54, 0.41, 8.5], [9.55, 6.89, 8.5], [9.54, 10.57, 9.72], [9.54, 4.33, 9.91], [7.64, 1.04, 10.33], [7.64, 7.54, 10.38], [7.63, 10.32, 13.13], [7.65, 3.81, 13.19], [9.54, 7.06, 13.65], [9.53, 0.82, 13.77], [9.49, 9.6, 15.02], [9.55, 3.22, 15.03], [7.63, 12.11, 15.15], [7.66, 5.58, 15.17], [7.64, 1.99, 16.45], [7.6, 8.12, 16.54], [9.56, 11.45, 16.89], [9.57, 5.04, 17.09], [2.86, 9.67, 29.48], [5.72, 9.67, 29.24], [4.26, 11.76, 28.0], [7.19, 11.76, 28.01], [5.72, 9.67, 26.39], [2.86, 9.67, 26.51], [7.16, 11.76, 24.93], [4.29, 11.76, 24.93], [2.86, 9.66, 23.42], [5.72, 9.67, 23.4], [4.31, 11.76, 21.97], [7.14, 11.75, 21.97], [5.72, 9.65, 20.28], [2.85, 9.64, 20.53], [7.25, 11.78, 19.13], [4.21, 11.78, 19.13], [8.59, 9.67, 29.48], [11.45, 9.67, 29.24], [9.98, 11.76, 28.0], [1.46, 11.76, 28.01], [11.45, 9.67, 26.39], [8.59, 9.67, 26.51], [1.44, 11.76, 24.93], [10.01, 11.76, 24.93], [8.59, 9.66, 23.42], [11.45, 9.62, 23.4], [10.07, 11.76, 22.05], [1.38, 11.76, 22.05], [11.45, 9.6, 20.28], [8.6, 9.63, 20.53], [1.53, 11.78, 19.38], [9.92, 11.78, 19.37], [2.86, 1.31, 29.48], [5.72, 1.31, 29.24], [4.26, 3.4, 28.0], [7.19, 3.4, 28.01], [5.72, 1.31, 26.39], [2.86, 1.31, 26.51], [7.16, 3.4, 24.93], [4.29, 3.4, 24.93], [2.87, 1.32, 23.42], [5.72, 1.32, 23.41], [4.31, 3.43, 21.94], [7.14, 3.42, 21.94], [5.72, 1.33, 20.34], [2.87, 1.36, 20.53], [7.21, 3.29, 18.97], [4.23, 3.29, 18.97], [8.59, 1.31, 29.48], [11.45, 1.31, 29.24], [9.98, 3.4, 28.0], [1.46, 3.4, 28.01], [11.45, 1.31, 26.39], [8.59, 1.31, 26.51], [1.44, 3.4, 24.93], [10.01, 3.4, 24.93], [8.58, 1.32, 23.42], [11.45, 1.34, 23.43], [10.05, 3.42, 21.98], [1.4, 3.42, 21.97], [11.45, 1.36, 20.34], [8.58, 1.36, 20.53], [1.56, 3.4, 19.14], [9.89, 3.4, 19.15], [2.86, 5.49, 29.48], [5.72, 5.49, 29.24], [4.26, 7.58, 28.0], [7.19, 7.58, 28.01], [5.72, 5.49, 26.39], [2.86, 5.49, 26.51], [7.16, 7.58, 24.93], [4.29, 7.58, 24.93], [2.86, 5.5, 23.41], [5.73, 5.49, 23.43], [4.32, 7.57, 21.96], [7.13, 7.57, 21.96], [5.72, 5.49, 20.37], [2.88, 5.5, 20.46], [7.27, 7.62, 19.13], [4.18, 7.62, 19.13], [8.59, 5.49, 29.48], [11.45, 5.49, 29.24], [9.98, 7.58, 28.0], [1.46, 7.58, 28.01], [11.45, 5.49, 26.39], [8.59, 5.49, 26.51], [1.44, 7.58, 24.93], [10.01, 7.58, 24.93], [8.59, 5.49, 23.41], [0.0, 5.51, 23.4], [10.03, 7.56, 21.91], [1.42, 7.56, 21.91], [11.45, 5.51, 20.3], [8.57, 5.5, 20.46], [1.48, 7.56, 18.92], [9.97, 7.56, 18.92]], "relaxed_positions_A": [[1.91, 2.23, 6.52], [1.91, 8.67, 6.53], [0.0, 5.41, 6.98], [0.0, 11.71, 7.1], [0.0, 2.85, 8.4], [11.45, 9.34, 8.35], [1.91, 0.41, 8.5], [1.91, 6.89, 8.5], [1.91, 10.57, 9.72], [1.91, 4.33, 9.91], [0.0, 1.04, 10.33], [0.0, 7.54, 10.38], [0.0, 10.3, 13.18], [0.0, 3.78, 13.26], [1.92, 7.08, 13.71], [1.92, 0.86, 13.81], [1.95, 9.65, 15.02], [1.91, 3.22, 15.12], [0.0, 12.13, 15.14], [11.45, 5.6, 15.18], [0.0, 1.97, 16.53], [11.45, 8.14, 16.63], [1.9, 11.45, 16.92], [1.88, 5.08, 17.13], [5.73, 2.23, 6.52], [5.72, 8.67, 6.53], [3.82, 5.41, 6.98], [3.82, 11.71, 7.1], [3.82, 2.85, 8.4], [3.82, 9.34, 8.35], [5.73, 0.41, 8.5], [5.73, 6.89, 8.5], [5.72, 10.57, 9.72], [5.73, 4.33, 9.91], [3.82, 1.04, 10.33], [3.82, 7.54, 10.38], [3.81, 10.34, 13.14], [3.81, 3.82, 13.27], [5.73, 7.07, 13.71], [5.73, 0.84, 13.81], [5.73, 9.66, 14.99], [5.73, 3.2, 15.09], [3.82, 12.13, 15.16], [3.81, 5.6, 15.22], [3.83, 1.99, 16.51], [3.87, 8.16, 16.57], [5.73, 11.39, 17.0], [5.73, 4.94, 17.14], [9.54, 2.23, 6.52], [9.54, 8.67, 6.53], [7.64, 5.41, 6.98], [7.63, 11.71, 7.1], [7.64, 2.85, 8.4], [7.63, 9.34, 8.35], [9.54, 0.41, 8.5], [9.55, 6.89, 8.5], [9.54, 10.57, 9.72], [9.54, 4.33, 9.91], [7.64, 1.04, 10.33], [7.64, 7.54, 10.38], [7.64, 10.34, 13.14], [7.65, 3.82, 13.27], [9.54, 7.08, 13.71], [9.53, 0.86, 13.81], [9.51, 9.64, 15.02], [9.54, 3.22, 15.12], [7.63, 12.13, 15.16], [7.64, 5.6, 15.22], [7.63, 1.99, 16.51], [7.59, 8.16, 16.57], [9.56, 11.45, 16.92], [9.58, 5.08, 17.13], [2.86, 9.65, 29.53], [5.72, 9.64, 29.29], [4.26, 11.73, 28.05], [7.19, 11.74, 28.06], [5.72, 9.64, 26.44], [2.86, 9.64, 26.56], [7.16, 11.73, 24.98], [4.29, 11.74, 24.98], [2.86, 9.64, 23.47], [5.73, 9.64, 23.45], [4.3, 11.73, 21.98], [7.15, 11.73, 21.98], [5.73, 9.62, 20.35], [2.85, 9.61, 20.57], [7.24, 11.74, 19.14], [4.21, 11.74, 19.13], [8.59, 9.65, 29.53], [11.45, 9.64, 29.29], [9.98, 11.73, 28.05], [1.46, 11.74, 28.06], [11.45, 9.64, 26.44], [8.59, 9.64, 26.56], [1.44, 11.73, 24.98], [10.01, 11.74, 24.98], [8.58, 9.64, 23.47], [11.45, 9.61, 23.46], [10.05, 11.74, 22.08], [1.4, 11.74, 22.08], [11.45, 9.57, 20.39], [8.6, 9.61, 20.57], [1.54, 11.74, 19.39], [9.91, 11.74, 19.39], [2.86, 1.29, 29.53], [5.72, 1.28, 29.29], [4.26, 3.37, 28.05], [7.19, 3.38, 28.06], [5.72, 1.29, 26.44], [2.86, 1.29, 26.56], [7.16, 3.38, 24.98], [4.29, 3.38, 24.98], [2.86, 1.29, 23.45], [5.73, 1.3, 23.45], [4.3, 3.4, 21.95], [7.15, 3.4, 21.95], [5.72, 1.31, 20.39], [2.88, 1.33, 20.54], [7.2, 3.31, 19.01], [4.25, 3.31, 19.01], [8.59, 1.29, 29.53], [11.45, 1.28, 29.29], [9.98, 3.37, 28.05], [1.46, 3.38, 28.06], [11.45, 1.29, 26.44], [8.59, 1.29, 26.56], [1.44, 3.38, 24.98], [10.01, 3.38, 24.98], [8.59, 1.29, 23.45], [11.45, 1.32, 23.47], [10.04, 3.39, 21.99], [1.41, 3.39, 21.99], [11.45, 1.32, 20.38], [8.57, 1.33, 20.54], [1.57, 3.37, 19.14], [9.88, 3.37, 19.14], [2.86, 5.47, 29.53], [5.72, 5.46, 29.29], [4.26, 7.55, 28.05], [7.19, 7.56, 28.06], [5.72, 5.47, 26.44], [2.86, 5.47, 26.56], [7.16, 7.55, 24.98], [4.29, 7.56, 24.98], [2.86, 5.46, 23.45], [5.73, 5.46, 23.47], [4.3, 7.54, 21.99], [7.15, 7.54, 21.99], [5.73, 5.49, 20.45], [2.87, 5.47, 20.48], [7.29, 7.6, 19.16], [4.16, 7.6, 19.16], [8.59, 5.47, 29.53], [11.45, 5.46, 29.29], [9.98, 7.55, 28.05], [1.46, 7.56, 28.06], [11.45, 5.47, 26.44], [8.59, 5.47, 26.56], [1.44, 7.55, 24.98], [10.01, 7.56, 24.98], [8.59, 5.46, 23.45], [-0.0, 5.47, 23.45], [10.02, 7.53, 21.95], [1.43, 7.53, 21.95], [11.45, 5.49, 20.36], [8.58, 5.47, 20.48], [1.47, 7.54, 18.94], [9.98, 7.54, 18.94]], "largest_force_eV_per_A": 0.03}, "notes_on_the_results": {"warnings": ["TaIrTe₄ has few states at its Fermi level, which its faces, strain or doping can therefore move, and it's calculated without spin–orbit coupling."]}, "run_times": ["structure search with the learned potential PET-MAD and D3 (168 atoms): 381 s on 16 vCPUs (AMD EPYC).", "r²SCAN+rVV10 relaxation of a slab in our DFT code, 7 runs (72 to 168 atoms): 70 to 1,077 s each on 16 vCPUs (AMD EPYC, Intel Xeon).", "r²SCAN+rVV10 single point of a slab in our DFT code, 4 runs (96 to 168 atoms): 170 to 881 s each on 60 vCPUs (AMD EPYC, Intel Xeon).", "r²SCAN+rVV10 single point of a slab in our DFT code, 3 runs (72 to 96 atoms): 123 to 341 s each on 16 vCPUs (AMD EPYC)."]}